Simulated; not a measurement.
{"series": "Knocking C off 4H-SiC(0001), with one H on each top Si atom, from atom 72", "what_changes": "the kick's angle from the normal, at one azimuth", "about": "These values are gathered from the members' own records, and the series may have further members that aren't given here. A pair of members is compared in the methods that have both. The methods disagree on it if two put it in opposite orders, each by more than any stated margin, and it's otherwise too close to tell if one is within that margin. Signs are counted likewise. A percentage is null where the mean size is within the margin. Agreement between methods doesn't show that they're right.", "quantities": [{"quantity": "the least kick that takes it off, in eV", "methods_and_checks": ["Molecular dynamics in r²SCAN in VASP, on few k-points, with each threshold found to within 3%. Where surfaces are compared, each has one site, chosen for its few bonds to the host, and beside a foreign atom if any is. It needn't be the easiest site. A group's atoms all get the same velocity, and the threshold for a recoil of just one of them could be quite different. A sample was searched again in other functionals. Three thresholds in r²SCAN were checked against electron-beam damage. A threshold's largest part is the energy to free an atom, which was checked by 24 elements' cohesive energies, without zero-point or spin–orbit terms. In r²SCAN those are a mean of 0.36 eV (6%) off, and the differences between elements 0.51 eV (25%), of which 94% have the right sign. The three thresholds meet the marks that were set beforehand, and those differences miss theirs, of 20%. Neither check has a surface of this sort, so it's unchecked."], "members": [{"member": "0°", "r²SCAN": 19.3, "PBEsol": 19.0, "RPBE": 18.0}, {"member": "25°", "note": "It probably has to squeeze past another atom.", "r²SCAN": 19.2}, {"member": "50°", "note": "It probably has to squeeze past another atom.", "r²SCAN": 20.5}]}, {"quantity": "the frozen removal energy, in eV", "methods_and_checks": ["In VASP, on few k-points. The energy to take the kicked atoms far away with every atom frozen, theirs and the slab's, as single points on the r²SCAN structure. The slab and the free atoms are each neutral, and each the lowest that a few starting spins led to. The other methods start from r²SCAN's electronic states, and only rVV10 has long-range dispersion. Nothing relaxes, so it's more than a desorption energy. It can't be measured."], "members": [{"member": "0°", "r²SCAN": 13.23, "r²SCAN+rVV10": 13.32, "PBEsol": 13.35, "RPBE": 12.4, "HSE06": 13.4}, {"member": "25°", "r²SCAN": 13.23, "r²SCAN+rVV10": 13.32, "PBEsol": 13.35, "RPBE": 12.4, "HSE06": 13.4}, {"member": "50°", "r²SCAN": 13.23, "r²SCAN+rVV10": 13.32, "PBEsol": 13.35, "RPBE": 12.4, "HSE06": 13.4}], "agreement": {"margin": 0.1, "all methods": {"on_each_member's_sign": {"agree": 3, "disagree": 0}, "on_each_pair's_order": {"agree": 0, "disagree": 0, "too_close_to_tell": 3}}, "r²SCAN+rVV10 against r²SCAN": {"on_each_member's_sign": {"agree": 3, "disagree": 0}, "on_each_pair's_order": {"agree": 0, "disagree": 0, "too_close_to_tell": 3}, "mean_difference": 0.09, "mean_absolute_difference_as_percent_of_the_mean_size": 0.7, "mean_absolute_difference_in_changes_between_members_as_percent_of_their_mean_size": null}, "PBEsol against r²SCAN": {"on_each_member's_sign": {"agree": 3, "disagree": 0}, "on_each_pair's_order": {"agree": 0, "disagree": 0, "too_close_to_tell": 3}, "mean_difference": 0.12, "mean_absolute_difference_as_percent_of_the_mean_size": 0.9, "mean_absolute_difference_in_changes_between_members_as_percent_of_their_mean_size": null}, "RPBE against r²SCAN": {"on_each_member's_sign": {"agree": 3, "disagree": 0}, "on_each_pair's_order": {"agree": 0, "disagree": 0, "too_close_to_tell": 3}, "mean_difference": -0.83, "mean_absolute_difference_as_percent_of_the_mean_size": 6.3, "mean_absolute_difference_in_changes_between_members_as_percent_of_their_mean_size": null}, "HSE06 against r²SCAN": {"on_each_member's_sign": {"agree": 3, "disagree": 0}, "on_each_pair's_order": {"agree": 0, "disagree": 0, "too_close_to_tell": 3}, "mean_difference": 0.17, "mean_absolute_difference_as_percent_of_the_mean_size": 1.3, "mean_absolute_difference_in_changes_between_members_as_percent_of_their_mean_size": null}}}]}